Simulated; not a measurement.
{"formula": "Ag6Au", "space_group": "R-3m", "property": "orbital make-up of the electronic states", "method": {"name": "r²SCAN, with Löwdin's projections of the states", "program": "our DFT code", "known_error": "In our tests on 61 crystals, our DFT code and VASP agreed within 0.05 eV on a centre and 1 point on a share nine times in ten, but another choice of orbitals often changes a share by 10 to 60% of itself, and typically moves a centre by 0.1 eV, or by 0.3 for an early metal's d and 0.7 for a metal's p."}, "notes": ["Our DFT code projects the states on free atoms' orbitals, made orthogonal by Löwdin's method, and our own script averages over energy, so counts and shares are approximate.", "A shell's centre is the mean energy of the middle 80% of its filled states, over all its element's atoms, and its marks are the means around their 10% and 90% points. Its count includes its share of the bonds, so a formally empty shell has one too.", "Energies are from the Fermi level, and states are counted down to −12 eV. A shell may have gaps between its marks, so its centre is a mean and needn't be a level. Weight in a distant band can pull a mark far out, and the centre too.", "Densities of states are of both spins, and are converged to about 5%, except beside narrow peaks and in dips. Those at the Fermi level are averaged over about 0.1 eV, so beside a steep edge they take in its tail.", "These states are calculated without spin–orbit coupling, which would split Au 5d."], "caution": "Some of these results are doubtful; see the notes after them.", "structure": {"cell": {"a": 4.615, "c": 19.851}, "sites": [["Ag", "6c", 0, 0, 0.1426], ["Ag", "6c", 0, 0, 0.2854], ["Ag", "6c", 0, 0, 0.4289], ["Au", "3a", 0, 0, 0]], "relaxed_in": "r²SCAN", "starting_structure": "a calculated one from the Alexandria database"}, "values": {"filled_shells": {"Ag 4d": {"electrons_per_atom": 9.9, "centre_eV": -4.72, "lower_mark_eV": -6.1, "upper_mark_eV": -3.3}, "Au 5d": {"electrons_per_atom": 9.8, "centre_eV": -4.31, "lower_mark_eV": -6.1, "upper_mark_eV": -2.9}}, "states_at_the_fermi_level_per_eV_per_atom": 0.26, "mean_states_per_eV_per_atom_in_ranges_from_the_fermi_level": {"−1.5 to 0 eV": 0.23, "−0.3 to 0 eV": 0.26, "0 to 0.3 eV": 0.28, "0 to 1.5 eV": 0.26}, "shares_at_the_fermi_level_percent": {"Ag 4d": 12, "Au 5d": 3, "the rest": 85}, "states_at_the_fermi_level_per_eV_per_atom_of_its_element": {"Ag 4d": 0.036, "Au 5d": 0.058}}, "ground_state": {"method": "r²SCAN", "program": "our DFT code", "energy_above_hull_meV_per_atom": 34, "magnetic_order": "none"}, "notes_on_the_results": {"notes": ["Within 1.5 eV of the Fermi level the density of states, per eV and atom and averaged over about 0.1 eV, is highest (0.28) at +0.20 eV. Within 1.5 eV of the Fermi level it is lowest (0.20) at the lower end of that range.", "The rest of the states lies in shells that aren't named, such as most elements' outer s, or in no orbital, as between the atoms. At the Fermi level it is so large that the named shells are a poor description. Most metals' empty p shells aren't projected on, so their neighbours' counts and shares take in part of that weight."]}, "run_times": {"this_property": ["Our DFT code, r²SCAN single point with density of states (7 atoms, 9×9×9 k-mesh, 17×17×17 k-mesh for the density of states): 17 s on 16 vCPUs (AMD EPYC)."]}}